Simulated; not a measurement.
{"formula": "SrCa2PuTe4", "space_group": "P2/m", "property": "plasma frequency and Fermi velocity", "method": {"name": "r²SCAN+rVV10", "program": "The DFT code and BoltzTraP2 26.3.1", "known_error": "In our tests on 28 metals, its plasma frequencies missed the measured ones by 13% in the median and were mostly too high, most of all in the magnets Fe and FeSn, at 1.7 and 2.6 times the measured."}, "notes": ["BoltzTraP2 interpolated the bands from 562 irreducible k-points. The sums over the Fermi surface are at 300 K, without spin–orbit coupling. The plasma frequency is Drude's, unscreened. All electrons are taken to have one mean free path λ, which isn't calculated. Correlations that make electrons heavier are left out.", "In reality an actinide's 5f bands are much changed by spin–orbit coupling and by correlation, which are left out, so these figures are only a rough guide wherever those bands reach the Fermi level.", "These are the figures of the magnetic order that is given, and can change much with that order.", "The remaining notes are on the crystal's structure and ground state.", "A partly filled 5f shell has several states in r²SCAN, and a calculation can end in one that is up to 0.1 eV per atom above the lowest, with another gap and another ranking of the magnetic orders. In our tests, r²SCAN's volumes for metals with moments on plutonium ran from 6% too small to 10% too large.", "The ground state's moments on plutonium are the spins alone, without the orbital moments that spin–orbit coupling brings. The real moments on plutonium, and their order, may be quite different, and in many such metals they vanish.", "DFT can miss strong correlation in the 5f bands of plutonium, so the real states at the Fermi level may be quite different.", "r²SCAN+rVV10 can give a metal moments that are too large, or that the real one lacks, and can choose the wrong order."], "caution": "Some of these results are doubtful; see the notes after them.", "values": {"plasma_frequency_eV": 1.4, "rms_fermi_velocity_1e5_m_per_s": 3.23, "resistivity_times_mean_free_path_1e-16_ohm_m2": 93.1, "lowest_plasma_frequency_eV": 1.31, "highest_plasma_frequency_eV": 1.48, "resistivity_times_mean_free_path_along_best_axis_1e-16_ohm_m2": 82.4, "resistivity_times_mean_free_path_along_worst_axis_1e-16_ohm_m2": 112, "spin_polarisation_of_current_percent": 60}, "structure": {"cell": {"a": 7.883, "b": 4.527, "c": 7.898, "beta": 109.44}, "sites": [["Sr", "1a", 0, 0, 0], ["Ca", "1e", 0.5, 0.5, 0], ["Ca", "1g", 0.5, 0, 0.5], ["Pu", "1f", 0, 0.5, 0.5], ["Te", "2m", 0.2559, 0, 0.7475], ["Te", "2n", 0.2603, 0.5, 0.2573]], "relaxed_in": "r²SCAN+rVV10", "starting_structure": "a calculated one from the Alexandria database"}, "ground_state": {"method": "r²SCAN+rVV10", "program": "dft", "energy_above_hull_meV_per_atom": 32, "magnetic_order": "ferromagnetic", "kind_of_order_is_decided_in_this_method": false}, "notes_on_the_results": {"notes": ["The plasma frequency is 1.48 eV at 3° from [10−1], 1.41 at 3° from [101] and 1.31 along b, with a root mean square of 1.40.", "The resistivity times λ is 82.4 × 10⁻¹⁶ Ω m² along b, 89.3 along [101] and 112 along [10−1], with a harmonic mean of 93.1.", "The mean plasma frequency is 1.25 eV for the majority spin and 0.62 eV for the minority spin, which add in squares. In these sums the two spins have 0.20 and 0.04 states per eV and atom, with root-mean-square velocities of 3.16 and 3.59 × 10⁵ m/s. With one relaxation time, the current's spin polarisation is 60%, in favour of the majority spin.", "In this method it has few carriers, whose number rests on a slight overlap of the bands, so these figures are only rough.", "The remaining notes are on the crystal's structure and ground state.", "The magnetic order is undecided, since the lowest states are too close to rank with confidence.", "Spin–orbit coupling takes the ground state's density of states at the Fermi level from 0.26 to 0.48 per eV per atom."]}, "run_times": {"this_property": ["r²SCAN+rVV10 single point with band energies, 5 runs (8 atoms, 432 k-points, spin-polarised): from 55 s (bands at 78 k-points) to 4.9 min (bands at 562 k-points) on 16 vCPUs, summing to 13 min.", "BoltzTraP2, band interpolation and Boltzmann transport, 3 runs (8 atoms, 9 bands): from 4 s (225 irreducible k-points) to 5 s (78 irreducible k-points) on 4 vCPUs (AMD EPYC), summing to 13 s.", "Together these used 3.4 vCPU-hours."]}}